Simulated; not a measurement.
{"formula": "KBC3F5", "space_group": "P2_1/c", "property": "spin–orbit splittings at the band edges", "method": {"name": "r²SCAN with spin–orbit coupling", "program": "dft", "known_error": "In our tests on 11 semiconductors with no atom heavier than tellurium, r²SCAN's split-off energies were typically 5% under the measured ones (in Carrier and Wei, arXiv:cond-mat/0403409), while its gaps are usually too narrow, and its spin splittings have had only one test against measurement (Sakano et al., arXiv:1205.3005)."}, "notes": ["The bands, and so the gap, were made self-consistent with spin–orbit coupling, with no atom moved.", "The crystal has an inversion, which with time reversal keeps every level twofold, so no band's spins are split.", "Coordinates of k are in the reciprocal axes of the conventional cell.", "The remaining notes are on the crystal's structure and ground state.", "The gap of a halide in r²SCAN is typically 25 to 35% too narrow, by our tests."], "structure": {"cell": {"a": 7.05, "b": 15.9, "c": 10.106, "beta": 117.13}, "sites": [["K", "4e", 0.1767, 0.0983, 0.4473], ["K", "4e", 0.2972, 0.7496, 0.9439], ["B", "4e", 0.288, 0.2356, 0.171], ["B", "4e", 0.393, 0.5822, 0.1801], ["C", "4e", 0.0677, 0.0611, 0.8644], ["C", "4e", 0.1109, 0.1367, 0.9407], ["C", "4e", 0.1847, 0.5085, 0.4369], ["C", "4e", 0.2687, 0.1464, 0.0858], ["C", "4e", 0.3475, 0.5004, 0.5804], ["C", "4e", 0.3985, 0.0753, 0.1573], ["F", "4e", 0.0182, 0.7012, 0.636], ["F", "4e", 0.0899, 0.5548, 0.7745], ["F", "4e", 0.0932, 0.2188, 0.6079], ["F", "4e", 0.1381, 0.584, 0.3691], ["F", "4e", 0.2413, 0.5171, 0.1543], ["F", "4e", 0.2822, 0.6587, 0.1692], ["F", "4e", 0.3378, 0.2224, 0.3217], ["F", "4e", 0.444, 0.579, 0.0598], ["F", "4e", 0.4419, 0.2098, 0.6636], ["F", "4e", 0.4513, 0.5726, 0.6417]], "relaxed_in": "r²SCAN", "starting_structure": "a measured one from the Crystallography Open Database"}, "values": {"r²SCAN_gap_without_the_coupling_eV": 4.34, "r²SCAN_gap_with_the_coupling_eV": 4.34, "valence_top_at": "zone-boundary point k = (0.5, 0, 0)", "conduction_bottom_at": "near k = (0, 0, 0.25)", "valence_spin_splitting_meV": 0, "valence_spin_splitting_coefficient_α_eV_Å": 0, "conduction_spin_splitting_meV": 0, "conduction_spin_splitting_coefficient_α_eV_Å": 0}, "ground_state": {"method": "r²SCAN", "program": "dft", "energy_above_hull_meV_per_atom": 348, "magnetic_order": "none"}, "notes_on_the_results": {"notes": ["Without the coupling, neither edge is a threefold level that lies clear of the other bands, so no split-off energy is given."]}, "run_times": {"this_property": ["r²SCAN+SOC single point with band energies (80 atoms, 12 k-points, with a search for the band edges over many further k-points): 2.0 min on 16 vCPUs (Intel Xeon)."]}}